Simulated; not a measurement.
{"formula": "ScCo4Al3", "space_group": "P4/mmm", "property": "Bader charges", "method": {"name": "r²SCAN, with Bader's analysis of the density", "program": "our DFT code", "known_error": "In our tests on over 100 crystals, our DFT code's and VASP's mean charges of an element differed by 0.01 e in the median, and by about 0.3 e at most, in perchlorates, where our DFT code's match a calculation with all the electrons."}, "notes": ["Sites are numbered by element in the order of the structure's list, and are given only where an element's atoms differ by 0.05 e or more.", "A Bader charge is not an oxidation state: in a salt it's usually smaller, and in an alloy it also counts how the atoms share the space.", "Our own script averages the atoms' charges, and gives any maximum of the density on a bond between two like atoms of a non-metal or metalloid to those atoms.", "Electrons between the atoms, as in an electride, count as an atom's unless the density has a maximum there.", "The remaining notes are on the crystal's structure and ground state.", "r²SCAN puts the magnetic metals Cr, Fe and Co too low in energy beside many of their compounds, so one that has been made can seem unstable, most of all where that element is among its competing phases.", "r²SCAN can give a metal moments that are too large, or that the real one lacks, and can choose the wrong order."], "caution": "The crystal's structure or ground state is in some doubt; see the notes after the results.", "structure": {"cell": {"a": 4.126, "c": 5.802}, "sites": [["Sc", "1a", 0, 0, 0], ["Co", "4i", 0, 0.5, 0.2636], ["Al", "1b", 0, 0, 0.5], ["Al", "1c", 0.5, 0.5, 0], ["Al", "1d", 0.5, 0.5, 0.5]], "relaxed_in": "r²SCAN", "starting_structure": "a calculated one from the Alexandria database"}, "values": {"mean_charges_e": {"Sc": 1.45, "Co": -1.67, "Al": 1.74}, "charges_of_unlike_sites_e": {"Al1": 1.81, "Al2": 1.51, "Al3": 1.9}, "mean_basin_volumes_Å3": {"Sc": 9.2, "Co": 17.6, "Al": 6.3}}, "ground_state": {"method": "r²SCAN", "program": "our DFT code", "energy_above_hull_meV_per_atom": 16, "magnetic_order": "antiferromagnetic"}, "notes_on_the_results": {"notes": ["The remaining notes are on the crystal's structure and ground state.", "In its magnetic order, a distortion strains the crystal by up to 1.3%, which is averaged out in the structure that is given."]}, "run_times": {"this_property": ["Our DFT code, r²SCAN single point with Bader charges (16 atoms, 432 k-points, spin-polarised): 54 s on 16 vCPUs (AMD EPYC)."]}}